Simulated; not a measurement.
{"formula": "Nd2Ru2O7", "space_group": "Fd-3m", "property": "band gap", "method": {"name": "HSE06, without phonons or spin–orbit coupling", "program": "our DFT code", "known_error": "In our one test on a magnet of a 4d or 5d metal HSE06's gap was about 2 eV wider than the measured one, and in 44 magnetic insulators of 3d metals it missed by 0.7 eV on average."}, "notes": ["Whether the gap is direct is judged in the zone of the magnetic cell, which is twice as large as the crystal's primitive cell and folds its bands.", "Real 4f levels can lie within the gap, and absorb light below it.", "The remaining notes are on the crystal's structure and ground state.", "Nd is calculated as trivalent, with its 4f electrons held in the core, so their moment and levels are left out. Its PAW file is pslibrary's, regenerated with an added f projector that was set by agreement with VASP.", "r²SCAN can choose the wrong magnetic order, or give one to a crystal that really has none."], "caution": "Some of these results are doubtful; see the notes after them.", "values": {"band_gap_eV": 1.56, "gap_type": "indirect", "least_direct_gap_eV": 1.71}, "structure": {"origin_choice": 2, "cell": {"a": 10.381}, "sites": [["Nd", "16c", 0, 0, 0], ["Ru", "16d", 0.5, 0.5, 0.5], ["O", "8a", 0.125, 0.125, 0.125], ["O", "48f", 0.4193, 0.125, 0.125]], "relaxed_in": "r²SCAN", "starting_structure": "a calculated one from the Materials Project"}, "ground_state": {"method": "r²SCAN", "program": "our DFT code", "energy_above_hull_meV_per_atom": 3, "band_gap_eV": 0.13, "magnetic_order_without_4f_moments": "antiferromagnetic", "kind_of_order_is_decided_in_this_method": false}, "notes_on_the_results": {"notes": ["HSE06 can hold up moments and open a false gap in a compound of a 4d or 5d metal that is really a metal, as many ruthenates and molybdates are.", "The remaining notes are on the crystal's structure and ground state.", "The magnetic order is undecided, since the states that were compared may fill their orbitals differently.", "In its magnetic order, a distortion shifts atoms by up to 0.02 Å, which is averaged out in the structure that is given.", "The ground state leaves out spin–orbit coupling, which is strong on Ru, and can change or remove the moments, and with them the order and any gap."]}, "run_times": {"this_property": ["Our DFT code, HSE06 single point with band energies (44 atoms, 18 k-points, bands at 4 k-points, spin-polarised): 10 min on 32 vCPUs (AMD EPYC)."]}}